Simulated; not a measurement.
{"formula": "AgGaTeSe", "space_group": "Cc", "property": "electric field gradients and quadrupole couplings", "method": {"name": "r²SCAN+rVV10", "program": "dft", "known_error": "In our tests on 74 crystals, 83 quadrupole couplings of various elements lay typically 10% from the measured ones, and within 25% four times in five, though small ones can be far off."}, "notes": ["The gradients are for atoms at rest. Vzz is the tensor's principal value of largest size. A coupling is the size of eQVzz/h, for the isotope's tabulated quadrupole moment Q (Stone, IAEA, INDC(NDS)-0833, 2021).", "Spin–orbit coupling is left out, which can move the gradients at and beside Te. In our tests it moved some heavy elements' by next to nothing, and Bi's in Bi₂Se₃ by over half.", "The remaining notes are on the crystal's structure and ground state.", "r²SCAN+rVV10 puts Cu's and Ag's filled d levels too high, so such a compound's gap is typically 0.6 to 1.1 eV too narrow, and can close."], "caution": "Some of these results are doubtful; see the notes after them.", "structure": {"cell": {"a": 8.705, "b": 8.712, "c": 7.11, "beta": 126.14}, "sites": [["Ag", "4a", 0, 0.1362, 0], ["Ga", "4a", 0.0219, 0.3845, 0.4986], ["Te", "4a", 0.1508, 0.1346, 0.7493], ["Se", "4a", 0.1265, 0.3905, 0.2487]], "relaxed_in": "r²SCAN+rVV10", "starting_structure": "a calculated one from the Open Quantum Materials Database"}, "values": {"sites": {"Ag": {"Vzz_1e21_V_per_m2": 3.83, "asymmetry": 0.18}, "Ga": {"Vzz_1e21_V_per_m2": -0.179, "asymmetry": 0.47, "Vzz_axis": "at 27° to its shortest bond (to Se)", "isotope": "69Ga", "quadrupole_coupling_size_MHz": 0.739, "highest_NQR_line_MHz": 0.382}, "Te": {"Vzz_1e21_V_per_m2": -30.1, "asymmetry": 0.7}, "Se": {"Vzz_1e21_V_per_m2": -17.2, "asymmetry": 0.88}}}, "ground_state": {"method": "r²SCAN+rVV10", "program": "dft", "energy_above_hull_meV_per_atom": 12, "magnetic_order": "none"}, "notes_on_the_results": {"notes": ["By Löwdin's projections, Ga's p orbital along the axis of Vzz holds 0.58 electrons, and the two across it 0.61 each on average. These counts move charge from anions to cations, so they compare only between sites with like neighbours, and to about 0.03 electron. So small an imbalance says little about the gradient.", "Where the asymmetry is near 1, Vzz's sign and axis say little."]}, "run_times": {"this_property": ["r²SCAN+rVV10 single point with electric field gradients (8 atoms, 180 k-points): 17 s on 4 vCPUs (AMD EPYC).", "r²SCAN+rVV10 single point (8 atoms, 180 k-points): 62 s on 4 vCPUs (Intel Xeon).", "Together these used 5.3 vCPU-minutes."]}}